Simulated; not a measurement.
{"formula": "La2Pd3ZnSn4", "space_group": "P-4m2", "property": "surface energy and work function", "of": {"face": "(0 0 1)", "terminations": ["Pd, with 2 Sn at 1.43 Å beneath it as cut", "La, with Sn at 1.23 Å beneath it as cut"]}, "method": {"name": "r²SCAN on a slab", "program": "dft", "known_error": "In our r²SCAN tests, work functions were 0.2 eV too low on average and up to 0.7 (37 faces of 16 crystals), and five elements' mean surface energies within 21% of measurement; compounds' are untested."}, "notes": ["The surface stress is rough: in our test on one face of a metal, it went from 0.8 to 1.9 N/m with the mesh and the thickness.", "The cut breaks 19.3 La–Pd (3.50 Å), 19.3 La–Sn (3.62 Å) and 4.8 Pd–Sn (2.62 Å) bonds per nm², for the two new faces together.", "The slab's two sides differ, so its energy and stress are their means, and any pair of numbers is in the order of the terminations.", "The slab is bare and stoichiometric. A learned potential (PET-OMat) chose its cut and starting positions, from which r²SCAN relaxed it, with its middle held. A reconstruction may have been missed, and no other thickness was tried.", "The values leave out spin–orbit coupling."], "structure": {"cell": {"a": 4.55, "c": 11.004}, "sites": [["La", "2g", 0, 0.5, 0.2438], ["Pd", "1a", 0, 0, 0], ["Pd", "2g", 0, 0.5, 0.6298], ["Zn", "1b", 0.5, 0.5, 0], ["Sn", "1c", 0.5, 0.5, 0.5], ["Sn", "1d", 0, 0, 0.5], ["Sn", "2g", 0, 0.5, 0.868]], "relaxed_in": "r²SCAN", "starting_structure": "a calculated one from the Alexandria database", "slab": {"atoms": 10, "thickness_A": 11.0, "surface_cell": {"a": 4.55, "b": 4.55, "gamma": 90.0}}}, "values": {"mean_surface_energy_J_per_m2": 1.15, "work_function_eV": [4.56, 2.49], "mean_tensile_surface_stress_averaged_over_directions_N_per_m": 0.2, "outer_atoms_move_out_from_slab_middle_A": [{"Pd": -0.02}, {"La": -0.5}]}, "ground_state": {"method": "r²SCAN", "program": "dft", "energy_above_hull_meV_per_atom": 7, "magnetic_order": "none"}, "run_times": {"this_property": ["The learned potential PET-OMat, first guess at the structure, which DFT may not use (10 atoms): 12 s on 4 vCPUs (AMD EPYC).", "The learned potential PET-OMat, screening and relaxations of candidate slabs, 3 runs (at most 112 atoms): from 31 s (1 face) to 4.3 min (13 faces) on 16 vCPUs (Intel Xeon), summing to 5.4 min.", "r²SCAN relaxation in a fixed cell, 3 runs (cell with vacuum): from 18 s (10 atoms, 64 k-points, 5 steps) to 2.3 min (30 atoms, 32 k-points, 8 steps) on 16 vCPUs (Intel Xeon), summing to 4.5 min.", "r²SCAN single point, 5 runs: from 28 s (10 atoms, 864 k-points) to 2.3 min (30 atoms, 60 k-points, cell with vacuum) on 16 vCPUs (Intel Xeon), summing to 6.7 min.", "r²SCAN single point (10 atoms, 144 k-points, cell with vacuum): 64 s on 4 vCPUs (Intel Xeon).", "Together these used 4.5 vCPU-hours.", "These runs were for 3 cuts of its faces together."]}}